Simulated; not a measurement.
{"formula": "HoFeC2", "space_group": "Amm2", "property": "magnetic ordering temperature, exchange couplings and magnons", "method": {"name": "r²SCAN linear response, with a classical Monte Carlo", "program": "Our DFT code and UppASD 6.0.2"}, "notes": ["The spins are turned slightly, with all the electrons free to relax, and the energy is mapped on E = −Σ J e·e over pairs of unit vectors, so a positive J favours parallel spins.", "The Curie–Weiss temperature is much rougher than an ordering temperature, and can have the wrong sign where couplings compete.", "A coupling's neighbours are the number of such pairs that an atom of its first site has, on average.", "The remaining notes are on the crystal's structure and ground state.", "Ho is calculated as trivalent, with its 4f electrons held in the core, so their moment and levels are left out. Its PAW file is pslibrary's, regenerated with an added f projector that was set by agreement with VASP.", "r²SCAN puts the magnetic metals Cr, Fe and Co too low in energy beside many of their compounds, so one that has been made can seem unstable, most of all where that element is among its competing phases.", "r²SCAN can give a metal moments that are too large, or that the real one lacks, and can choose the wrong order."], "caution": "Some of these results are doubtful; see the notes after them.", "structure": {"cell": {"a": 3.629, "b": 4.509, "c": 5.913}, "sites": [["Ho", "2a", 0, 0, 0], ["Fe", "2b", 0.5, 0, 0.4083], ["C", "4e", 0.5, 0.1574, 0.7144]], "relaxed_in": "r²SCAN", "starting_structure": "a calculated one from the Materials Project"}, "values": {"neel_temperature_without_4f_moments_K": 305, "mean_field_temperature_without_4f_moments_K": 372, "curie_weiss_temperature_without_4f_moments_K": 54, "model_keeps_the_order": true, "magnon_bandwidth_meV": 153, "fastest_magnon_speed_km_per_s": 45, "mean_spins_with_what_they_induce_μB": {"Fe": 1.7}, "chief_couplings": [{"pair": "Fe–Fe", "distance_Å": 3.63, "neighbours": 2, "spins": "opposed", "J_meV": -2.2}, {"pair": "Fe–Fe", "distance_Å": 3.72, "neighbours": 4, "spins": "opposed", "J_meV": -11.2}, {"pair": "Fe–Fe", "distance_Å": 5.2, "neighbours": 8, "spins": "parallel", "J_meV": 5.4}, {"pair": "Fe–Fe", "distance_Å": 5.79, "neighbours": 4, "spins": "opposed", "J_meV": 2.9}, {"pair": "Fe–Fe", "distance_Å": 7.38, "neighbours": 4, "spins": "opposed", "J_meV": 2.0}, {"pair": "Fe–Fe", "distance_Å": 7.44, "neighbours": 4, "spins": "parallel", "J_meV": 4.0}]}, "ground_state": {"method": "r²SCAN", "program": "our DFT code", "energy_above_hull_meV_per_atom": 25, "magnetic_order_without_4f_moments": "antiferromagnetic"}, "notes_on_the_results": {"notes": ["With all its spins parallel, the crystal lies 12 meV per spin above this order in r²SCAN, which is far less than in the model. So its spins don't follow the model, and none of these values can be relied on.", "In this calculation it is a metal. The 4f spins of Ho are left out, since those electrons are held in the core. So these results are for the other spins alone. In the real crystal the 4f spins couple to those, which can change the order, its temperature and its magnons, most where the other spins' own couplings are weak.", "All of one atom's couplings add up to: Fe +96.1 meV. In such a sum each counts as positive where it favours this order. The model fades them out between 12 and 24 Å, and each sum is of the faded ones, though the chief couplings are given whole. In the model, parallel spins lie 41 meV per spin above this order, with the structure held.", "In the model this order is stable against every small turn, so no spiral, canting or other order lies lower.", "Couplings that oppose this order cancel 33% of those that favour it. The Monte Carlo's figure is sensitive to errors in that share.", "The magnons are from linear spin-wave theory without anisotropy. The long waves' speed in the slowest direction couldn't be settled. The higher magnons would be broadened by the electrons' spin flips.", "The response is on a k-mesh of 1,215 points, with a smearing of 0.1 eV.", "A metal's distant couplings converge slowly. In our test on 142 metals of up to 16 atoms, by the force theorem, a k-mesh 1.5 times as fine, with the couplings faded out by 36 Å, changed the mean-field temperature by a median 1%. It changed those stiffnesses and magnon speeds that we would give as values by a median 3%, and one in ten by over 14%, and it reversed the order's stability against small turns in 9 of the metals.", "The remaining notes are on the crystal's structure and ground state.", "Against the structure on which the magnetic orders were first compared, the lowest one's relaxation strains the crystal by up to 1.6%."]}, "run_times": {"this_property": ["Our DFT code, r²SCAN single point (8 atoms, 144 k-points, spin-polarised, light settings): 10 s on 4 vCPUs (AMD EPYC).", "Our DFT code, r²SCAN single point with exchange couplings (8 atoms, 1,215 k-points, spin-polarised): 19 min on 8 vCPUs (Intel Xeon).", "UppASD, classical Heisenberg Monte Carlo temperature scan with the model's ground state and spin waves (2 spins and 1,206 couplings per cell, supercells of some thousands of spins): 5.0 min on 4 vCPUs (Intel Xeon).", "Together these used 2.9 vCPU-hours."]}}